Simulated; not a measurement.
{"formula": "V4W4Mo3", "space_group": "C2/m", "property": "electric field gradients and quadrupole couplings", "method": {"name": "r²SCAN", "program": "dft", "known_error": "In our tests on 74 crystals, 83 quadrupole couplings of various elements lay typically 10% from the measured ones, and within 25% four times in five, though small ones can be far off."}, "notes": ["The gradients are for atoms at rest. Vzz is the tensor's principal value of largest size. A coupling is the size of eQVzz/h, for the isotope's tabulated quadrupole moment Q (Stone, IAEA, INDC(NDS)-0833, 2021). A site's number counts its element's sites in the structure's order.", "Spin–orbit coupling is left out, which can move the gradients at and beside W. In our tests it moved some heavy elements' by next to nothing, and Bi's in Bi₂Se₃ by over half.", "We haven't compared a gradient at W1 and W2 with measurement, so the known error doesn't cover it."], "caution": "Some of these results are doubtful; see the notes after them.", "structure": {"cell": {"a": 27.811, "b": 4.354, "c": 2.704, "beta": 93.88}, "sites": [["V", "4i", 0.1815, 0, 0.4492], ["V", "4i", 0.4555, 0, 0.6467], ["W", "4i", 0.0906, 0, 0.7306], ["W", "4i", 0.2729, 0, 0.182], ["Mo", "2a", 0, 0, 0], ["Mo", "4i", 0.3641, 0, 0.91]], "relaxed_in": "r²SCAN", "starting_structure": "a calculated one from the Alexandria database"}, "values": {"sites": {"V1": {"Vzz_1e21_V_per_m2": -0.65, "asymmetry": 0.97, "Vzz_axis": "towards a neighbouring W", "isotope": "51V", "quadrupole_coupling_size_MHz": 0.822, "highest_NQR_line_MHz": 0.158}, "V2": {"Vzz_1e21_V_per_m2": 0.6, "asymmetry": 0.94, "Vzz_axis": "at 34° to its shortest bond (to V)", "isotope": "51V", "quadrupole_coupling_size_MHz": 0.752, "highest_NQR_line_MHz": 0.146}, "W1": {"Vzz_1e21_V_per_m2": -5.48, "asymmetry": 0.24}, "W2": {"Vzz_1e21_V_per_m2": -3.39, "asymmetry": 0.72}, "Mo1": {"Vzz_1e21_V_per_m2": -2.2, "asymmetry": 0.72, "isotope": "95Mo", "quadrupole_coupling_size_MHz": 1.17, "highest_NQR_line_MHz": 0.324}, "Mo2": {"Vzz_1e21_V_per_m2": null}}}, "ground_state": {"method": "r²SCAN", "program": "dft", "energy_above_hull_meV_per_atom": 12, "magnetic_order": "none"}, "notes_on_the_results": {"notes": ["In 10²¹ V/m², Vzz comes out as +0.61 (asymmetry 0.23) at Mo2. That isn't given as a value, since it changes much with the k-points.", "At V1, a coarser mesh of k-points changes the gradient by 16%.", "At V2, a coarser mesh of k-points changes the gradient by 9%.", "By Löwdin's projections, V1's d orbitals hold 3.91 electrons, and dxy + dx²−y² − (dxz + dyz)/2 − dz² is −0.01, with z along the axis of Vzz; V2's d orbitals hold 3.91 electrons, and dxy + dx²−y² − (dxz + dyz)/2 − dz² is 0.00, with z along the axis of Vzz. These counts move charge from anions to cations, so they compare only between sites with like neighbours, and to about 0.03 electron. A positive imbalance makes Vzz more positive, but uneven p orbitals, which aren't counted, often outweigh it.", "At W1, W2 and Mo1, a coarser mesh of k-points may change the gradient by up to a quarter, or by 0.04 × 10²¹ V/m² where it is small.", "Where the asymmetry is near 1, Vzz's sign and axis say little."]}, "run_times": {"this_property": ["r²SCAN single point with electric field gradients, 2 runs (11 atoms): 13 s (560 k-points) and 24 s (1,170 k-points) on 16 vCPUs (AMD EPYC).", "r²SCAN single point (11 atoms, 560 k-points): 18 s on 16 vCPUs (AMD EPYC).", "Together these used 15 vCPU-minutes."]}}